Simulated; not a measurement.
{"formula": "GeS2", "space_group": "Fdd2", "property": "surface energy and band edges", "of": {"face": "(1 0 0)", "terminations": ["S, with 2 Ge at 0.40 Å beneath it as cut", "S, with S at 0.12 Å and Ge at 0.70 Å beneath it as cut"]}, "method": {"name": "r²SCAN+rVV10 on a slab", "program": "dft"}, "notes": ["The cut breaks 5.2 Ge–S (2.22 to 2.23 Å) bonds per nm², for the two new faces together.", "The slab's two sides differ, so its energy and stress are their means, and any pair of numbers is in the order of the terminations.", "The slab is bare and stoichiometric. A learned potential (PET-OMat) chose its cut.", "The remaining notes are on the crystal's structure and ground state.", "The gap in r²SCAN+rVV10 is typically 20 to 30% too narrow, by our tests."], "caution": "Some of these results are doubtful; see the notes after them.", "structure": {"cell": {"a": 11.761, "b": 22.524, "c": 6.886}, "sites": [["Ge", "8a", 0, 0, 0], ["Ge", "16b", 0.1242, 0.1124, 0.2664], ["S", "16b", 0.0498, 0.4258, 0.3033], ["S", "16b", 0.0596, 0.3716, 0.8174], ["S", "16b", 0.0908, 0.2712, 0.4115]], "relaxed_in": "r²SCAN+rVV10", "starting_structure": "a calculated one from the Materials Project", "slab": {"atoms": 72, "thickness_A": 23.5, "surface_cell": {"a": 6.89, "b": 11.78, "gamma": 107.0}}}, "values": {"mean_surface_energy_J_per_m2": null, "ionisation_energy_eV": null, "electron_affinity_eV": null}, "ground_state": {"method": "r²SCAN+rVV10", "program": "dft", "energy_above_hull_meV_per_atom": 6, "magnetic_order": "none"}, "notes_on_the_results": {"notes": ["As cut, the slab has an electric field inside, from a polar cut or from charge that passes between its sides, and it wasn't relaxed. Another termination of this face needn't have one. Such a field tilts a slab's levels, and makes its energy depend on its thickness. So its figures are unreliable, and none is given as a value.", "The remaining notes are on the crystal's structure and ground state.", "The crystal lies 6 meV per atom above another structure of this formula, a measured one (COD 1528803) in space group I-42d."], "on_the_method": {"known_error": "None applies, since it gives no value."}}, "run_times": {"this_property": ["The learned potential PET-OMat, first guess at the structure, which DFT may not use (18 atoms): 9 s on 4 vCPUs (Intel Xeon).", "The learned potential PET-OMat, screening and relaxations of candidate slabs, 3 runs (at most 128 atoms): from 71 s (1 face) to 8.6 min (13 faces) on 16 vCPUs, summing to 12 min.", "r²SCAN+rVV10 single point, 20 runs: from 15 s (36 atoms, 4 k-points, cell with vacuum) to 7.2 min (108 atoms, 40 k-points, cell with vacuum) on 16 vCPUs, summing to 30 min.", "r²SCAN+rVV10 single point, 4 runs: from 9 s (18 atoms, 3×3×3 k-mesh) to 71 s (36 atoms, 6 k-points, cell with vacuum) on 4 vCPUs, summing to 2.1 min.", "r²SCAN+rVV10 relaxation in a fixed cell (36 atoms, 6 k-points, cell with vacuum, 8 steps): 5 s on one H100 GPU.", "r²SCAN+rVV10 relaxation in a fixed cell, 5 runs (6 k-points, cell with vacuum): from 43 s (54 atoms, 6 steps) to 4.0 min (108 atoms, 12 steps) on 16 vCPUs (AMD EPYC), summing to 9.5 min.", "r²SCAN+rVV10 single point with band energies, 3 runs (6 k-points, bands at 17 k-points, cell with vacuum): from 62 s (54 atoms) to 3.1 min (108 atoms) on 16 vCPUs (AMD EPYC), summing to 5.7 min.", "r²SCAN+rVV10 single point with band energies, 2 runs (18 atoms, bands at 1 k-point): 9 s (15 k-points) and 12 s (20 k-points) on 4 vCPUs (AMD EPYC).", "HSE06 single point with band energies (18 atoms, 20 k-points, bands at 6 k-points): 40 s on 16 vCPUs (AMD EPYC).", "HSE06 single point, 2 runs (4 k-points, cell with vacuum): 5.3 min (36 atoms) and 26 min (54 atoms) on 16 vCPUs (AMD EPYC).", "Together these used 24 vCPU-hours and 5 s of an H100.", "These runs were for 5 cuts of its faces together."]}}